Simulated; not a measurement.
{"material": "amorphous SiO₂/largely crystalline HfO₂ with an oxide layer of 50% Mg and 50% W", "family": "dipole layers between amorphous silica and largely crystalline hafnia", "design": {"dopant": "Mg", "codopant": "W", "share": 50}, "added_cations_1e14_per_cm2": {"Mg": 3.63, "W": 3.63}, "method": "Learned potentials made this structure. NEP89 quenched the two films, and PET-MAD relaxed them, and then, with every mass set to 25 u, melted the middle of the stack at 5000 K, held it at 3200 K for 4.5 ps, cooled it to 1400 K in 9 ps and then to 100 K, and relaxed it. r²SCAN at 500 eV (PAW, Γ point, dipole correction) then relaxed it for up to 12 steps, towards 0.12 eV/Å. Atoms tagged 0 stayed where the potentials put them, and those tagged 2 moved as one body. The undoped stacks' and crystalline oxides' values were calculated beforehand in the DFT code, with the same PAW files. A threshold shift is the vacuum step of a blank, which is the same stack with a layer of HfO₂, less this stack's.", "check_against_measurements": "This method missed its check: for six elements, differences between mean shifts were 0.32 V off, where 0.25 was allowed and predicting no change gives 0.44. That supports a large change's direction, and not its size. The other quantities are unchecked. No measured shift was compared for W.", "limits": "There is no silicon channel, gate metal or fixed charge, and the layer was put at the interface by hand. The potentials have no explicit long-range electrostatics. PET-MAD's energies favour large dipoles more than r²SCAN's do, so it probably exaggerates differences between layers. The slab's free faces can set its gap. The melt's height is fixed by an assumed volume for each oxide, which the added thickness mostly repeats.", "note": "This is one small glass. Its step scatters from glass to glass by 0.6 to 1.2 V, depending on the layer, so only the mean of many is a prediction. A state's shares are as the DFT code divides it among the atoms, and another division would give other shares.", "zero_of_the_shifts": "The blank only adds HfO₂ to HfO₂, which should shift nothing, yet its vacuum step lies 0.26 ± 0.05 V from that of the stack with no layer, for an unknown cause. So the zero of these shifts is unsure by about that much, and those from the blank were mostly more negative than the measured ones. This layer's mean shift is negative from the blank and positive from the stack with no layer, so the calculation doesn't show which way it moves a threshold.", "threshold_shift_of_all_cells_V": {"mean": -0.218, "standard_error": 0.084, "cells": 128, "mean_from_the_stack_with_no_layer": 0.047}, "r2SCAN": {"vacuum_step_hafnia_less_silica_eV": -1.355, "slab_gap_eV": 2.703, "highest_filled_state_shares": {"Si": 0.02, "O": 0.95, "Hf": 0.02, "W": 0.0, "Mg": 0.01}, "lowest_empty_state_shares": {"Si": 0.01, "O": 0.39, "Hf": 0.06, "W": 0.53, "Mg": 0.01}, "threshold_shift_V": -0.246, "largest_force_left_eV_per_angstrom": 0.109, "dopants": {"Mg": {"effective_coordination_number": 4.2, "oxygen_bond_angstrom": 2.017, "share_of_its_oxygens_on_Si": 0.31, "share_of_its_oxygens_on_Hf": 0.62}, "W": {"effective_coordination_number": 5.0, "oxygen_bond_angstrom": 1.868, "share_of_its_oxygens_on_Si": 0.19, "share_of_its_oxygens_on_Hf": 0.71}}, "Si_O_Si_bridges": 43, "oxygens_on_one_Si": 10, "O_O_bonds": 0}, "structure_from_the_learned_potentials": {"cell_angstrom": [10.5, 10.5, 29.0], "elements": "Si Si Si Si O Si O O O O O O O O Si O Si O O O O Si Si O Si O Si Si O Si O Si O O Si O O Si Si O Si O O O Si O Si O O O O O O O O Si O O O Si O O O O O O Si O O O Si O O O O Hf Hf Hf O O Hf O Hf O Hf O O Hf O O Hf Hf O O Hf Hf O O Hf Hf O O O O Hf O O Hf O Hf O O Hf O O O O O O O Hf O O O O Hf Hf O O O O O Hf Hf O O O O O O O O Hf Hf O O O O O O O W O Mg O O W W W O O O O Mg O Mg O Mg", "tags": "101101010100101010011001100100000010100100011100110111110010110101011110122222222111122111122121111111221112212121212212111211212211122212122222111111111111111111111111", "positions_angstrom": [[1.434, 7.986, 13.919], [0.029, 0.477, 6.026], [1.519, 3.582, 13.594], [1.849, 0.613, 9.674], [0.359, 4.674, 5.387], [7.189, 2.674, 10.632], [9.82, 3.483, 7.409], [7.285, 1.123, 10.999], [0.684, 6.24, 7.597], [5.743, 10.43, 9.18], [0.181, 1.954, 5.375], [3.672, 9.9, 7.678], [10.231, 6.865, 10.37], [10.15, 7.222, 5.398], [4.662, 3.871, 9.309], [7.643, 7.976, 5.476], [10.413, 5.852, 9.051], [6.54, 6.491, 7.274], [8.519, 3.264, 5.106], [2.548, 4.356, 14.54], [8.648, 5.793, 12.318], [5.299, 6.483, 8.286], [2.772, 0.63, 7.077], [1.549, 2.019, 13.954], [7.012, 10.264, 10.183], [7.267, 3.893, 7.328], [9.726, 9.904, 8.547], [1.718, 3.544, 10.512], [4.418, 3.445, 7.778], [9.18, 8.419, 5.903], [9.658, 9.838, 5.227], [4.358, 3.107, 6.207], [4.987, 6.878, 5.195], [2.139, 1.494, 8.305], [7.508, 4.77, 12.894], [1.559, 10.446, 6.235], [1.517, 9.591, 13.921], [0.732, 6.16, 5.967], [6.57, 6.749, 5.686], [4.92, 7.963, 9.017], [3.713, 6.039, 5.858], [9.44, 8.628, 7.522], [3.912, 6.239, 7.462], [5.678, 2.913, 10.103], [4.39, 9.527, 9.068], [1.703, 4.006, 12.058], [8.556, 4.02, 8.283], [9.779, 0.637, 7.471], [3.002, 7.459, 13.891], [7.974, 4.233, 14.391], [2.232, 6.563, 5.465], [0.593, 10.06, 9.442], [5.39, 5.338, 9.407], [6.887, 9.791, 13.723], [8.309, 3.059, 9.53], [7.112, 8.604, 12.611], [7.074, 5.351, 5.035], [8.817, 5.601, 8.606], [7.608, 3.488, 11.928], [9.993, 3.36, 5.798], [0.67, 4.508, 9.674], [1.452, 1.907, 10.603], [3.708, 4.437, 5.51], [0.438, 7.237, 12.903], [3.584, 1.677, 6.118], [5.903, 4.804, 13.246], [7.146, 3.866, 5.704], [3.211, 3.863, 9.993], [3.174, 10.168, 10.076], [8.414, 9.915, 9.465], [9.619, 7.049, 11.915], [5.812, 2.971, 5.474], [2.648, 0.274, 18.861], [0.777, 6.607, 23.912], [7.78, 6.607, 23.905], [4.28, 10.488, 22.434], [6.029, 2.653, 23.535], [7.779, 10.49, 22.436], [6.029, 4.123, 22.142], [9.532, 6.652, 21.949], [9.528, 2.652, 23.541], [3.293, 8.172, 19.708], [0.888, 9.536, 18.38], [0.326, 10.412, 20.119], [2.001, 0.566, 15.166], [6.03, 6.651, 21.949], [9.53, 4.124, 22.151], [2.933, 4.489, 16.525], [7.546, 10.162, 16.586], [4.337, 5.715, 20.323], [5.871, 10.142, 15.332], [7.78, 5.238, 22.432], [7.775, 3.8, 23.962], [9.541, 8.624, 18.071], [0.78, 5.24, 22.437], [4.77, 1.945, 17.025], [0.694, 5.544, 20.392], [6.741, 2.262, 17.911], [7.865, 4.318, 18.584], [2.401, 2.396, 19.075], [7.86, 5.436, 20.336], [2.61, 4.347, 18.658], [2.526, 1.404, 21.952], [2.528, 9.376, 22.151], [9.543, 1.505, 19.918], [0.528, 2.688, 19.568], [6.322, 7.339, 13.095], [0.777, 10.49, 22.438], [6.031, 1.4, 21.952], [6.139, 6.644, 19.811], [2.526, 6.654, 21.954], [2.687, 2.362, 17.032], [4.279, 5.239, 22.433], [9.334, 6.246, 15.496], [4.281, 6.605, 23.907], [5.643, 8.314, 18.662], [9.528, 9.375, 22.146], [4.28, 3.798, 23.96], [0.967, 7.512, 18.87], [6.03, 9.372, 22.145], [6.252, 1.625, 19.875], [0.895, 0.023, 16.668], [7.902, 2.839, 20.051], [0.779, 1.358, 23.912], [4.035, 0.679, 15.329], [9.566, 6.906, 19.793], [2.529, 2.652, 23.538], [2.806, 6.404, 17.401], [7.778, 9.049, 23.962], [0.776, 9.05, 23.963], [9.289, 5.744, 18.2], [4.49, 2.338, 19.091], [2.435, 6.174, 19.638], [2.528, 7.903, 23.539], [4.28, 9.047, 23.961], [0.779, 3.8, 23.965], [4.793, 3.731, 16.219], [7.779, 1.358, 23.911], [7.809, 7.876, 19.94], [4.278, 1.356, 23.906], [2.529, 4.125, 22.148], [9.529, 1.403, 21.955], [6.03, 7.901, 23.535], [9.528, 7.902, 23.535], [4.823, 8.451, 15.548], [4.778, 10.484, 20.263], [4.224, 6.021, 15.553], [10.482, 4.114, 13.91], [9.245, 1.129, 17.946], [1.288, 7.556, 15.555], [0.689, 4.51, 16.412], [3.276, 7.532, 15.94], [7.688, 0.206, 20.078], [6.12, 3.638, 14.828], [2.974, 8.902, 17.227], [6.294, 5.357, 18.282], [4.144, 9.485, 18.862], [8.173, 1.435, 16.517], [9.641, 4.53, 15.484], [9.253, 1.545, 15.194], [6.514, 9.135, 11.197], [8.578, 3.526, 16.732], [8.708, 8.35, 12.225], [4.808, 6.381, 13.615], [5.182, 10.482, 17.549], [7.704, 9.252, 18.552], [6.431, 1.717, 15.491], [10.336, 7.064, 17.0]]}, "structure_after_r2SCAN": {"cell_angstrom": [10.5, 10.5, 29.0], "elements": "Si Si Si Si O Si O O O O O O O O Si O Si O O O O Si Si O Si O Si Si O Si O Si O O Si O O Si Si O Si O O O Si O Si O O O O O O O O Si O O O Si O O O O O O Si O O O Si O O O O Hf Hf Hf O O Hf O Hf O Hf O O Hf O O Hf Hf O O Hf Hf O O Hf Hf O O O O Hf O O Hf O Hf O O Hf O O O O O O O Hf O O O O Hf Hf O O O O O Hf Hf O O O O O O O O Hf Hf O O O O O O O W O Mg O O W W W O O O O Mg O Mg O Mg", "tags": "101101010100101010011001100100000010100100011100110111110010110101011110122222222111122111122121111111221112212121212212111211212211122212122222111111111111111111111111", "positions_angstrom": [[1.632, 7.921, 13.883], [0.029, 0.477, 6.026], [1.653, 3.506, 13.561], [1.845, 0.608, 9.672], [0.359, 4.674, 5.387], [7.232, 2.655, 10.636], [9.82, 3.483, 7.409], [7.267, 1.102, 11.017], [0.684, 6.24, 7.597], [5.732, 10.406, 9.217], [0.181, 1.954, 5.375], [3.672, 9.9, 7.678], [10.326, 6.845, 10.342], [10.15, 7.222, 5.398], [4.689, 3.862, 9.307], [7.643, 7.976, 5.476], [10.436, 5.828, 9.037], [6.54, 6.491, 7.274], [8.519, 3.264, 5.106], [2.696, 4.282, 14.492], [8.826, 5.736, 12.308], [5.299, 6.483, 8.286], [2.772, 0.63, 7.077], [1.751, 1.942, 13.892], [7.019, 10.243, 10.195], [7.267, 3.893, 7.328], [9.726, 9.904, 8.547], [1.742, 3.53, 10.494], [4.418, 3.445, 7.778], [9.18, 8.419, 5.903], [9.658, 9.838, 5.227], [4.358, 3.107, 6.207], [4.987, 6.878, 5.195], [2.139, 1.494, 8.305], [7.666, 4.73, 12.883], [1.559, 10.446, 6.235], [1.727, 9.523, 13.918], [0.732, 6.16, 5.967], [6.57, 6.749, 5.686], [4.902, 7.953, 9.026], [3.713, 6.039, 5.858], [9.44, 8.628, 7.522], [3.912, 6.239, 7.462], [5.717, 2.934, 10.127], [4.376, 9.517, 9.073], [1.765, 3.99, 12.037], [8.556, 4.02, 8.283], [9.779, 0.637, 7.471], [3.196, 7.39, 13.832], [8.123, 4.195, 14.385], [2.232, 6.563, 5.465], [0.594, 10.056, 9.434], [5.401, 5.336, 9.4], [7.066, 9.721, 13.684], [8.322, 3.02, 9.5], [7.274, 8.536, 12.578], [7.074, 5.351, 5.035], [8.817, 5.601, 8.606], [7.752, 3.444, 11.913], [9.993, 3.36, 5.798], [0.685, 4.475, 9.654], [1.464, 1.899, 10.602], [3.708, 4.437, 5.51], [0.608, 7.198, 12.87], [3.584, 1.677, 6.118], [6.052, 4.731, 13.205], [7.146, 3.866, 5.704], [3.239, 3.843, 9.987], [3.164, 10.158, 10.075], [8.414, 9.941, 9.451], [9.773, 7.004, 11.901], [5.812, 2.971, 5.474], [2.889, 0.143, 18.823], [1.03, 6.431, 23.866], [8.034, 6.431, 23.858], [4.533, 10.312, 22.388], [6.282, 2.477, 23.488], [8.033, 10.314, 22.39], [6.283, 3.947, 22.096], [9.785, 6.476, 21.903], [9.782, 2.476, 23.495], [3.523, 8.033, 19.663], [1.123, 9.4, 18.318], [0.556, 10.255, 20.059], [2.216, 0.518, 15.142], [6.284, 6.475, 21.903], [9.784, 3.948, 22.104], [3.125, 4.375, 16.464], [7.759, 10.034, 16.53], [4.583, 5.563, 20.27], [6.064, 10.029, 15.301], [8.033, 5.062, 22.385], [8.029, 3.624, 23.916], [9.786, 8.52, 17.968], [1.033, 5.064, 22.391], [4.986, 1.834, 16.991], [0.948, 5.379, 20.343], [6.964, 2.14, 17.878], [8.081, 4.158, 18.543], [2.628, 2.258, 19.021], [8.094, 5.263, 20.291], [2.836, 4.21, 18.603], [2.78, 1.228, 21.906], [2.782, 9.2, 22.104], [9.782, 1.356, 19.879], [0.764, 2.536, 19.546], [6.537, 7.245, 13.074], [1.031, 10.314, 22.391], [6.285, 1.224, 21.905], [6.384, 6.493, 19.763], [2.779, 6.478, 21.907], [2.887, 2.237, 16.974], [4.533, 5.063, 22.387], [9.514, 6.189, 15.446], [4.534, 6.429, 23.861], [5.878, 8.17, 18.619], [9.782, 9.199, 22.099], [4.534, 3.622, 23.914], [1.181, 7.363, 18.839], [6.284, 9.196, 22.099], [6.489, 1.459, 19.833], [1.133, -0.056, 16.64], [8.135, 2.671, 20.021], [1.032, 1.182, 23.866], [4.252, 0.588, 15.295], [9.823, 6.717, 19.752], [2.783, 2.476, 23.491], [3.027, 6.288, 17.356], [8.031, 8.873, 23.916], [1.03, 8.874, 23.916], [9.506, 5.586, 18.135], [4.714, 2.198, 19.064], [2.68, 6.031, 19.587], [2.782, 7.727, 23.492], [4.533, 8.871, 23.915], [1.033, 3.624, 23.918], [4.981, 3.606, 16.165], [8.033, 1.181, 23.865], [8.075, 7.703, 19.87], [4.532, 1.18, 23.86], [2.783, 3.949, 22.102], [9.782, 1.227, 21.909], [6.283, 7.725, 23.488], [9.782, 7.725, 23.489], [5.029, 8.334, 15.498], [5.011, 10.326, 20.228], [4.415, 5.91, 15.478], [10.614, 3.991, 13.912], [9.466, 1.01, 17.894], [1.496, 7.459, 15.511], [0.874, 4.434, 16.377], [3.484, 7.421, 15.896], [7.921, 0.038, 20.024], [6.282, 3.521, 14.756], [3.187, 8.777, 17.2], [6.539, 5.225, 18.225], [4.38, 9.345, 18.814], [8.39, 1.301, 16.465], [9.812, 4.468, 15.477], [9.461, 1.377, 15.133], [6.612, 9.066, 11.192], [8.792, 3.386, 16.682], [8.864, 8.308, 12.186], [4.981, 6.318, 13.553], [5.41, 10.364, 17.515], [7.957, 9.092, 18.505], [6.647, 1.614, 15.464], [10.54, 6.957, 16.948]]}, "run_times": ["melt and quench of 2 cells with the learned potential PET-MAD, 64 runs (168 atoms): 2,163 to 6,279 s each on 4 vCPUs (AMD EPYC, Intel Xeon).", "r²SCAN relaxation, 128 runs (168 atoms): 108 to 1,215 s each on 16 vCPUs (AMD EPYC, Intel Xeon).", "HSE06 single point, 4 runs (168 atoms): 489 to 774 s each on 16 vCPUs (AMD EPYC)."]}